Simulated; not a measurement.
{"formula": "CeAc(BO3)2", "space_group": "C2/c", "property": "electric field gradients and quadrupole couplings", "method": {"name": "r²SCAN+U (U = 1 eV on Ce)", "program": "dft", "known_error": "In our tests on 74 crystals, none a known magnet or with a U, 83 quadrupole couplings lay typically 10% from the measured ones, but small ones can be far off, and in four salts with nearly degenerate d orbitals Fe's Mössbauer splittings were mostly 1.6 to 3 times too large."}, "notes": ["The gradients are for atoms at rest. Vzz is the tensor's principal value of largest size. A coupling is the size of eQVzz/h, for the isotope's tabulated quadrupole moment Q (Stone, IAEA, INDC(NDS)-0833, 2021). A site's number counts its element's sites in the structure's order.", "Spin–orbit coupling is left out, which can move the gradients at and beside Ce. In our tests it moved some heavy elements' by next to nothing, and Bi's in Bi₂Se₃ by over half.", "We haven't compared a gradient at Ac with measurement, so the known error doesn't cover it.", "The gradients are those of the magnetic state, whose order, uneven filling of the orbitals or slight distortion can give a site a gradient or an asymmetry that the structure's symmetry forbids. Where it makes a site's atoms differ, the largest is given. An NQR line leaves out the hyperfine field of that order, which would split it.", "The remaining notes are on the crystal's structure and ground state.", "In our tests on UO₂, CeO₂ and CeF₃, the gap in r²SCAN+U was about 1 to 3 eV too narrow (against the measured gaps in Chen and Kaltsoyannis, J. Phys. Chem. C 126, 11426, 2022; Lukens et al., Chemical Science, 2023; and Itoh et al., Journal of Luminescence, 2009).", "r²SCAN+U can choose the wrong magnetic order, or give one to a crystal that really has none."], "caution": "Some of these results are doubtful; see the notes after them.", "values": {"sites": {"Ce": {"Vzz_1e21_V_per_m2": null}, "Ac": {"Vzz_1e21_V_per_m2": 14.3, "asymmetry": 0.5}, "B": {"Vzz_1e21_V_per_m2": 2.67, "asymmetry": 0.09, "Vzz_axis": "at 87° to its shortest bond (to O)", "isotope": "11B", "quadrupole_coupling_size_MHz": 2.62, "highest_NQR_line_MHz": 1.31}, "O1": {"Vzz_1e21_V_per_m2": 4.43, "asymmetry": 0.85, "isotope": "17O", "quadrupole_coupling_size_MHz": 2.74, "highest_NQR_line_MHz": 0.743}, "O2": {"Vzz_1e21_V_per_m2": -4.97, "asymmetry": 0.69, "isotope": "17O", "quadrupole_coupling_size_MHz": 3.08, "highest_NQR_line_MHz": 0.857}, "O3": {"Vzz_1e21_V_per_m2": -5.03, "asymmetry": 0.62, "isotope": "17O", "quadrupole_coupling_size_MHz": 3.11, "highest_NQR_line_MHz": 0.876}}}, "structure": {"cell": {"a": 8.55, "b": 9.913, "c": 6.736, "beta": 110.18}, "sites": [["Ce", "4e", 0, 0.0977, 0.25], ["Ac", "4e", 0, 0.6513, 0.25], ["B", "8f", 0.2429, 0.3845, 0.216], ["O", "8f", 0.1026, 0.118, 0.6269], ["O", "8f", 0.1591, 0.2658, 0.1499], ["O", "8f", 0.1862, 0.4971, 0.6098]], "relaxed_in": "r²SCAN+U (U = 1 eV on Ce)", "starting_structure": "a calculated one from the Alexandria database"}, "ground_state": {"method": "r²SCAN+U", "program": "dft", "energy_above_hull_meV_per_atom": 21, "magnetic_order": "ferromagnetic", "kind_of_order_is_decided_in_this_method": false}, "notes_on_the_results": {"notes": ["In 10²¹ V/m², Vzz comes out as −8.36 (asymmetry 0.74) at Ce. That isn't given as a value, since the f shell may be partly filled, and this calculation can't be relied on for which of its orbitals are filled.", "Among the atoms of B, Vzz lies along 2 different directions.", "By Löwdin's projections, B's p orbital along the axis of Vzz holds 0.54 electrons, and the two across it 0.65 each on average. These counts move charge from anions to cations, so they compare only between sites with like neighbours, and to about 0.03 electron. In our tests an imbalance of under 0.2 electron followed the gradient poorly.", "Where the asymmetry is near 1, Vzz's sign and axis say little.", "The remaining notes are on the crystal's structure and ground state.", "The magnetic order is undecided, since the lowest states are too close to rank with confidence.", "The gap depends on the order: in r²SCAN+U and on the same k-points, another state, with opposed spins and no net moment, has a gap that is 0.12 eV wider.", "The electrons with a U may settle in several states, and this is the lowest that a search found in this cell."]}, "run_times": {"this_property": ["r²SCAN+U single point with electric field gradients (20 atoms, 160 k-points, spin-polarised): 60 s on 16 vCPUs (Intel Xeon).", "r²SCAN+U single point (20 atoms, 160 k-points, spin-polarised): 99 s on 16 vCPUs (Intel Xeon).", "Together these used 42 vCPU-minutes."]}}